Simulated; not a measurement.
{"formula": "MnBPO4(OH)2", "space_group": "P3_221", "property": "electric field gradients and quadrupole couplings", "method": {"name": "r²SCAN+U (U = 1.7 eV on Mn)", "program": "dft", "known_error": "In our tests on 74 crystals, none a known magnet or with a U, 83 quadrupole couplings lay typically 10% from the measured ones, but small ones can be far off, and in four salts with nearly degenerate d orbitals Fe's Mössbauer splittings were mostly 1.6 to 3 times too large."}, "notes": ["The gradients are for atoms at rest. Vzz is the tensor's principal value of largest size. A coupling is the size of eQVzz/h, for the isotope's tabulated quadrupole moment Q (Stone, IAEA, INDC(NDS)-0833, 2021). A site's number counts its element's sites in the structure's order.", "The gradients are those of the magnetic state, whose order, uneven filling of the orbitals or slight distortion can give a site a gradient or an asymmetry that the structure's symmetry forbids. Where it makes a site's atoms differ, the largest is given. An NQR line leaves out the hyperfine field of that order, which would split it.", "Our tests had no ²H. Where water or a CH₃, NH₃ or NH₄ group turns, a measured coupling is an average, and can be far smaller.", "The remaining notes are on the crystal's structure and ground state.", "In our tests on oxides of divalent Mn or Ni, the gap in r²SCAN with a U was mostly too narrow, by up to 1.8 eV.", "r²SCAN+U can choose the wrong magnetic order, or give one to a crystal that really has none."], "caution": "Some of these results are doubtful; see the notes after them.", "structure": {"cell": {"a": 7.559, "c": 12.936}, "sites": [["Mn", "3a", 0.1229, 0, "2/3"], ["Mn", "3b", 0.2558, 0, "1/6"], ["H", "6c", 0.024, 0.6262, 0.733], ["H", "6c", 0.2851, 0.5995, 0.9291], ["B", "6c", 0.2404, 0.5483, 0.4621], ["P", "6c", 0.0881, 0.3334, 0.0986], ["O", "6c", 0.0137, 0.2248, 0.6657], ["O", "6c", 0.0453, 0.457, 0.5173], ["O", "6c", 0.0772, 0.8658, 0.5101], ["O", "6c", 0.1544, 0.7508, 0.7249], ["O", "6c", 0.2087, 0.5853, 0.8659], ["O", "6c", 0.2453, 0.7146, 0.3975]], "relaxed_in": "r²SCAN+U (U = 1.7 eV on Mn)", "starting_structure": "a calculated one from the Materials Project"}, "values": {"sites": {"Mn1": {"Vzz_1e21_V_per_m2": -2.67, "asymmetry": 0.54, "isotope": "55Mn", "quadrupole_coupling_size_MHz": 21.3, "highest_NQR_line_MHz": 6.08}, "Mn2": {"Vzz_1e21_V_per_m2": 2.41, "asymmetry": 0.52, "isotope": "55Mn", "quadrupole_coupling_size_MHz": 19.2, "highest_NQR_line_MHz": 5.49}, "H1": {"Vzz_1e21_V_per_m2": 3.89, "asymmetry": 0.1, "isotope": "2H", "quadrupole_coupling_size_MHz": 0.269, "highest_NQR_line_MHz": 0.209}, "H2": {"Vzz_1e21_V_per_m2": 3.66, "asymmetry": 0.1, "isotope": "2H", "quadrupole_coupling_size_MHz": 0.253, "highest_NQR_line_MHz": 0.196}, "B": {"Vzz_1e21_V_per_m2": -0.35, "asymmetry": 0.83, "Vzz_axis": "at 19° to its shortest bond (to O)", "isotope": "11B", "quadrupole_coupling_size_MHz": 0.346, "highest_NQR_line_MHz": 0.192}, "P": {"Vzz_1e21_V_per_m2": -2.13, "asymmetry": 0.58}, "O1": {"Vzz_1e21_V_per_m2": 8.93, "asymmetry": 0.4, "isotope": "17O", "quadrupole_coupling_size_MHz": 5.52, "highest_NQR_line_MHz": 1.61}, "O2": {"Vzz_1e21_V_per_m2": 12.1, "asymmetry": 0.31, "isotope": "17O", "quadrupole_coupling_size_MHz": 7.49, "highest_NQR_line_MHz": 2.21}, "O3": {"Vzz_1e21_V_per_m2": 8.98, "asymmetry": 0.41, "isotope": "17O", "quadrupole_coupling_size_MHz": 5.56, "highest_NQR_line_MHz": 1.62}, "O4": {"Vzz_1e21_V_per_m2": 12.1, "asymmetry": 0.99, "isotope": "17O", "quadrupole_coupling_size_MHz": 7.51, "highest_NQR_line_MHz": 1.99}, "O5": {"Vzz_1e21_V_per_m2": -10.9, "asymmetry": 0.98, "isotope": "17O", "quadrupole_coupling_size_MHz": 6.74, "highest_NQR_line_MHz": 1.79}, "O6": {"Vzz_1e21_V_per_m2": 11.4, "asymmetry": 0.59, "isotope": "17O", "quadrupole_coupling_size_MHz": 7.06, "highest_NQR_line_MHz": 2.0}}}, "ground_state": {"method": "r²SCAN+U", "program": "dft", "energy_above_hull_meV_per_atom": 0, "magnetic_order": "ferrimagnetic"}, "notes_on_the_results": {"notes": ["By Löwdin's projections, B's p orbital along the axis of Vzz holds 0.57 electrons, and the two across it 0.58 each on average. These counts move charge from anions to cations, so they compare only between sites with like neighbours, and to about 0.03 electron. In our tests an imbalance of under 0.2 electron followed the gradient poorly.", "Where the asymmetry is near 1, Vzz's sign and axis say little.", "The remaining notes are on the crystal's structure and ground state.", "Its opposed Mn moments are equal, as in an antiferromagnet, and it counts as ferrimagnetic only because no symmetry relates their sites."]}, "run_times": {"this_property": ["r²SCAN+U single point with electric field gradients (66 atoms, 72 k-points, spin-polarised): 62 s on 16 vCPUs (AMD EPYC).", "r²SCAN+U single point (66 atoms, 72 k-points, spin-polarised): 83 s on 16 vCPUs (AMD EPYC).", "Together these used 39 vCPU-minutes."]}}